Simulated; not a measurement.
{"formula": "Ag2Nb(S2)(P2S6)", "space_group": "Pnma", "property": "an insulator's quasiparticle gap, as photoemission measures it", "method": {"name": "G₀W₀, starting from the crystal as relaxed in r²SCAN", "program": "dft", "settings": {"start": "HSE06"}, "as_run": ["G₀W₀ from HSE06, by the DFT code, on the structure that r²SCAN relaxed in the DFT code, with the screening's full dependence on frequency and without spin–orbit coupling or phonons."], "by_quantity": ["band gap, least direct gap: G₀W₀ from HSE06"], "in_general": "One step of many-body perturbation theory corrects a starting functional's band edges for screened exchange and correlation. Excitons, phonons and spin–orbit coupling, which usually lower absorption edges, are left out. Started from r²SCAN it averaged 0.1 eV above 24 simple solids' measured gaps, and started from HSE06 0.3, scattering by 0.2. Those tests extrapolated the basis, where this calculation takes the DFT code's correction for it, and their errors needn't hold where compact d or f levels form a band edge. The DFT code calculates the quasiparticle levels. Our own scripts extrapolate them in k-points, apply the DFT code's correction for the incomplete basis, interpolate the corrections onto the crystal's denser bands, and for heavy atoms may estimate spin–orbit coupling from its effect in r²SCAN."}, "notes": ["G₀W₀ from HSE06, by the DFT code, on the structure that r²SCAN relaxed in the DFT code, with the screening's full dependence on frequency and without spin–orbit coupling or phonons."], "caution": "Some of these results are doubtful; see the notes after them.", "structure": {"cell": {"a": 12.395, "b": 26.633, "c": 6.813}, "sites": [["Ag", "8d", 0.0819, 0.0552, -0.0039], ["Ag", "8d", 0.1559, 0.0395, 0.5436], ["Nb", "8d", 0.1385, 0.696, 0.9753], ["P", "8d", 0.1128, 0.6064, 0.3172], ["P", "8d", 0.1646, 0.6073, 0.6352], ["S", "4c", 0.0268, 0.25, 0.049], ["S", "4c", 0.1963, 0.25, 0.5051], ["S", "4c", 0.2911, 0.25, 0.7453], ["S", "4c", 0.4335, 0.25, 0.2084], ["S", "8d", 0.0136, 0.6644, 0.2591], ["S", "8d", 0.0284, 0.6215, 0.7892], ["S", "8d", 0.0373, 0.538, 0.2902], ["S", "8d", 0.2469, 0.541, 0.6813], ["S", "8d", 0.2373, 0.166, 0.1872], ["S", "8d", 0.2475, 0.6206, 0.1576]], "relaxed_in": "r²SCAN", "starting_structure": "a measured one from the Crystallography Open Database"}, "values": {"band_gap_by_G₀W₀_from_HSE06_in_eV": 3.17, "least_direct_gap_by_G₀W₀_from_HSE06_in_eV": 3.23, "excess_of_the_least_direct_gap_over_the_band_gap_by_G₀W₀_from_HSE06_in_eV": 0.05}, "notes_on_the_results": {"notes": ["Band gap by G₀W₀: 3.17 eV, indirect, from Γ to a point near k = (0.08, 0, 0.22). At their nearest, the two edges' k-points lie 0.21 Å⁻¹ apart. The least direct gap is 3.23 eV, at a point near k = (0, 0, 0.17). Other k-points, in another valley or along a flat band, lie so near an edge in energy that whether the gap is direct is too close to tell. Taken at face value, the valence band is 0.04 eV lower at the zone-boundary point k = (0.5, 0, 0) than at Γ. Here k is in the reciprocal axes of the conventional cell.", "In HSE06, G₀W₀'s two edge states lie 2.66 eV apart. With bare exact exchange in place of HSE06's exchange and correlation they would lie 8.3 eV apart, so screening takes back 5.1 eV. The quasiparticles' weights Z are 0.78 at the top and 0.79 at the bottom.", "Convergence: 4 k-points, with the screening and the empty bands cut off at 100 eV, give an unconverged 3.04 eV between the final edge states. Extrapolating the mesh, from 2 and 4 points, changes that by 0.00 eV. The DFT code's own correction for the incomplete basis, taken from two further runs on that finer mesh, one without it and one with it and with the program's own choice of bands and screening cutoff, changes those states' separation by +0.13 eV. An edge lies between the mesh's points, where the correction is interpolated. The numerical error is about ±0.25 eV, mostly from the basis. That error's share from the basis isn't measured for this crystal, but is taken as 40% of the correction, and at least 0.25 eV.", "The compact d levels of Ag converge very slowly with the basis in GW, so where they form a band edge, the gap rests on the DFT code's correction for that basis, and may be off by a few tenths of an eV. Spin–orbit coupling changes r²SCAN's gap by under 0.02 eV."], "on_the_method": {"caveats": ["The compact d levels of Ag converge very slowly with the basis in GW, so where they form a band edge, the gap rests on the DFT code's correction for that basis, and may be off by a few tenths of an eV.", "An edge lies between the mesh's points, where the correction is interpolated. The numerical error is about ±0.25 eV, mostly from the basis. That error's share from the basis isn't measured for this crystal, but is taken as 40% of the correction, and at least 0.25 eV."], "uncertainty_of_the_calculation": {"band gap": "0.25 eV"}}}, "run_times": {"this_calculation": ["G₀W₀@HSE06 quasiparticle energies with their ground state, 2 runs (104 atoms, 5,543 bands, 100 eV screening cutoff): 7.3 min (2 k-points) and 14 min (4 k-points) on 60 vCPUs (AMD EPYC).", "G₀W₀@HSE06 quasiparticle energies without the basis correction, with their ground state (104 atoms, 4 k-points, 5,543 bands, 100 eV screening cutoff): 26 min on 60 vCPUs (Intel Xeon).", "G₀W₀@HSE06 quasiparticle energies with the basis correction, with their ground state (104 atoms, 4 k-points, 3,104 bands, 100 eV screening cutoff): 23 min on 60 vCPUs (Intel Xeon).", "r²SCAN single point with band energies, 2 runs (104 atoms, 6 k-points): 46 s (bands at 1 k-point) and 51 s (bands at 2 k-points) on 16 vCPUs.", "r²SCAN+SOC single point with band energies (104 atoms, 6 k-points, with a search for the band edges over many further k-points): 7.0 min on 16 vCPUs (AMD EPYC).", "Together these used 73 vCPU-hours."]}}